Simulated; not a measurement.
{"formula": "CdPdCl4", "space_group": "P2_1/c", "property": "refractive index and optical absorption", "method": {"name": "r²SCAN+rVV10 by independent particles, moved to HSE06's gap, without excitons, local fields, phonons or spin–orbit coupling", "program": "dft", "known_error": "In our tests on 54 crystals with direct gaps over 1.2 eV, it missed the refractive index measured below the gap by 3% on average, while Abbe numbers were about a quarter too high, and absorption near the edge was often only half the measured."}, "notes": ["Local fields would lower the index and the absorption most for light polarised perpendicular to its layers. In our tests on four layered semiconductors, that index less the one within the layers was 0.2 to 0.6 too high, so a large birefringence may be half the real one, and a small one many times too small or of the wrong sign.", "The onsets share the error of HSE06's gap. We have no test on such crystals, and in our tests on nine compounds of Pd, Pt or Ir without moments, none an oxide, fluoride or chloride, HSE06 missed the measured gap by 0.3 eV on average, either way.", "Coordinates of k are in the reciprocal axes of the conventional cell."], "caution": "The crystal's structure or ground state is in some doubt; see the notes after the results.", "values": {"refractive_index_at_long_wavelengths": 2.04, "electronic_permittivity": 4.18, "refractive_index_at_589_nm": 2.15, "refractive_index_at_589_nm_by_polarisation": {"along b": 2.06, "at 15° from c": 2.15, "at 11° from a": 2.25}, "birefringence_at_long_wavelengths": 0.169, "birefringence_at_589_nm": 0.197, "abbe_number": null, "onset_of_direct_absorption_at_1_per_μm_eV": 2.7, "onset_above_band_gap_eV": 0.26, "onset_of_direct_absorption_at_10_per_μm_eV": 2.78, "direct_absorption_at_589_nm_per_μm": 0, "efficiency_of_an_ideal_solar_cell_0.5_μm_thick_by_direct_absorption_percent": 7.6}, "structure": {"cell": {"a": 6.295, "b": 3.901, "c": 12.638, "beta": 115.8}, "sites": [["Cd", "2a", 0, 0, 0], ["Pd", "2d", 0.5, 0, 0.5], ["Cl", "4e", 0.2015, 0.1589, 0.867], ["Cl", "4e", 0.3062, 0.503, 0.1198]], "relaxed_in": "r²SCAN+rVV10", "starting_structure": "a calculated one from the Alexandria database"}, "ground_state": {"method": "r²SCAN+rVV10", "program": "dft", "energy_above_hull_meV_per_atom": 38, "magnetic_order": "none"}, "notes_on_the_results": {"notes": ["Every transition is moved up by 1.31 eV, which makes the least direct gap 2.70 eV, as in HSE06. The band gap in HSE06 is 2.44 eV, and without phonons nothing is absorbed between the two.", "The transition across r²SCAN+rVV10's least direct gap, at the zone-boundary point k = (0.5, 0, 0), is forbidden or nearly so: its Kane energy 2|p|²/m is under 0.01 eV. The first transition at that point whose mean Kane energy is 1 eV or more lies 2.70 eV higher. But absorption is strong just above that gap, so the transition across the least direct gap doesn't describe the edge.", "The polarisations' onsets lie close together: their spread, from where one reaches 1 per μm to where all do, is 0.04 eV.", "Up to 10 eV, the mean ε₂, smoothed by 0.1 eV, has 5 peaks, of which the lowest in energy and the most prominent are 1.9 at 2.9 eV, 3.4 at 5.1 eV, 4.9 at 6.3 eV and 3.7 at 9.4 eV.", "The mean index rises by 0.1625 from 656 to 486 nm, for an Abbe number of 7.1, which doesn't count, since the crystal absorbs at or near those wavelengths.", "Sunlight (AM1.5G) offers 7.0 mA/cm² above the band gap of 2.44 eV, of which a film 500 nm thick on a mirror, with no reflection at its front, absorbs 3.9 by direct transitions. With only the radiative loss of a perfect absorber with that gap, a film's efficiency would be 7.6%.", "The remaining notes are on the crystal's structure and ground state.", "In our tests on compounds of Rh, Ir, Pd, Pt or Au with oxygen or a halogen, so narrow a gap in r²SCAN+rVV10 was typically 45 to 65% narrower than HSE06's, which may itself be too wide."]}, "run_times": {"this_property": ["HSE06 single point with band energies (12 atoms, 70 k-points, bands at 8 k-points): 57 s on 16 vCPUs (Intel Xeon).", "r²SCAN+rVV10 single point with independent-particle optics (12 atoms, 60 k-points, 30-point k-mesh for the optics, 129 bands, k·p interpolation between the k-points): 72 s on 4 vCPUs (Intel Xeon).", "r²SCAN+rVV10 single point with independent-particle optics (12 atoms, 60 k-points, 1 k-point for the optics, 28 empty bands): 39 s on 4 vCPUs (Intel Xeon).", "Together these used 23 vCPU-minutes."]}}